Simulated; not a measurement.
{"formula": "Fe6O7F5", "space_group": "C2", "property": "relaxed structure and formation energy", "method": {"name": "r²SCAN+U (U = 2.5 eV on Fe)", "program": "dft", "known_error": "On oxides and halides with a U in our tests, it missed measured formation enthalpies by 0.03 eV per atom and volumes by 1% on average. Its competing phases and elements may have used any of our builds. Put on one zero, their energies agreed within 0.13 meV per atom in nine of ten, but about one magnetic run in fifty ended in another state."}, "notes": ["A learned potential took the relaxation's first steps, and DFT finished it. No distortion of lower symmetry was looked for, except any that an order of spins or orbitals brings, so the crystal may be unstable against one.", "The hull is built from a list of measured and predicted phases of these elements, in the same method. Most of those were relaxed by a learned potential and then loosely by DFT, which in a few left the potential's cell as it was.", "The energies of the metals with a U, and of O₂, F₂ and Cl₂, each have a shift that is fitted to measured formation enthalpies.", "In our tests on fluorides of Cr and Co, the method favoured the metal's higher valence by about 0.2 eV per metal atom, which bears on the energy above the hull.", "A label such as Fe1 counts that element's sites, in the structure's order.", "The formation energy is relative to Fe's fitted energy, O₂'s fitted energy and F₂'s fitted energy.", "The relaxed crystal is itself among the listed phases, one from the Materials Project.", "In our tests on oxides, the gap in r²SCAN with a U missed measured ones by 0.5 eV on average, and was about as often too wide as too narrow.", "r²SCAN+U can choose the wrong magnetic order, or give one to a crystal that really has none."], "caution": "Some of these results are doubtful; see the notes after them.", "structure": {"cell": {"a": 9.09, "b": 6.402, "c": 7.495, "beta": 115.72}, "sites": [["Fe", "2a", 0, 0, 0], ["Fe", "2b", 0, 0.0325, 0.5], ["Fe", "4c", 0.1599, 0.5352, 0.6804], ["Fe", "4c", 0.1893, 0.539, 0.1497], ["O", "2a", 0, 0.7109, 0], ["O", "4c", 0.1515, 0.228, 0.6583], ["O", "4c", 0.1524, 0.8397, 0.6598], ["O", "4c", 0.227, 0.0282, 0.0395], ["F", "2a", 0, 0.3232, 0], ["F", "4c", 0.074, 0.5312, 0.3737], ["F", "4c", 0.1082, 0.0323, 0.2992]], "relaxed_in": "r²SCAN+U (U = 2.5 eV on Fe)", "before_relaxation": {"source": "a calculated one from the Materials Project", "space_group": "C2", "cell": {"a": 9.304, "b": 6.49, "c": 7.677, "beta": 116.11}, "sites": [["Fe", "2a", 0, 0, 0], ["Fe", "2b", 0, 0.0306, 0.5], ["Fe", "4c", 0.1627, 0.5336, 0.6765], ["Fe", "4c", 0.19, 0.5369, 0.146], ["O", "2a", 0, 0.705, 0], ["O", "4c", 0.154, 0.226, 0.66], ["O", "4c", 0.1563, 0.8382, 0.6629], ["O", "4c", 0.2254, 0.0247, 0.0451], ["F", "2a", 0, 0.3228, 0], ["F", "4c", 0.0696, 0.5316, 0.3785], ["F", "4c", 0.1061, 0.03, 0.2974]]}}, "values": {"formation_energy_eV_per_atom": -1.954, "energy_above_hull_meV_per_atom": 48, "band_gap_eV": 0.76, "gap_is_direct": false, "least_direct_gap_eV": 0.97, "density_g_per_cm3": 4.58, "volume_Å3_per_atom": 10.91, "magnetic_order": "ferrimagnetic", "kind_of_order_is_decided_in_this_method": true, "net_moment_μB_per_formula_unit": 1.0, "dimensions_of_bonding": 3, "is_polar": true, "nearest_neighbours_Å": {"Fe–O": 1.85, "Fe–F": 1.98}, "neighbours": {"Fe1 and Fe3": "3 O at 1.85 to 1.97 Å and 3 F at 1.98 to 2.08 Å [FeO₃F₃ octahedron, angles 81 to 104°]", "Fe2": "4 O (2 at 1.85 and 2 at 1.86 Å) and 2 F at 2.13 Å [FeO₄F₂ octahedron, uneven bonds, angles 84 to 97°]", "Fe4": "4 O at 1.88 to 1.99 Å and 2 F at 2.11 and 2.33 Å [FeO₄F₂ octahedron, uneven bonds, angles 75 to 105°]", "O1, O2, O3 and O4": "3 Fe at 1.85 to 1.99 Å", "F1": "3 Fe (1 at 2.07 and 2 at 2.11 Å)", "F2": "3 Fe (1 at 1.98, 1 at 2.08 and 1 at 2.33 Å, the nearest two 95° apart)", "F3": "3 Fe (1 at 2.03, 1 at 2.05 and 1 at 2.13 Å)"}, "shortest_distances_of_other_pairs_Å": {"Fe–Fe": 2.9}, "lowest_mixture_of_other_formulas": [{"formula": "Fe2O3", "space_group": "R-3c", "share_of_atoms": 0.602, "formation_energy_eV_per_atom": -1.703, "structure_is_from": "the Materials Project"}, {"formula": "FeF3", "space_group": "R-3c", "share_of_atoms": 0.37, "formation_energy_eV_per_atom": -2.638, "structure_is_from": "the Materials Project"}, {"formula": "O2", "share_of_atoms": 0.028}], "energy_above_that_mixture_meV_per_atom": 48}, "notes_on_the_results": {"notes": ["Through their 3 O and 3 F, Fe1 and Fe3 each share edges with 2 Fe, and corners with 8 Fe (Fe–O/F–Fe 124 to 136°). Through their 4 O and 2 F, Fe2 and Fe4 each share edges with 2 Fe, and corners with 8 Fe (Fe–O/F–Fe 124 to 136°).", "Another structure of this formula, one from the Materials Project in space group Pm, is level with the crystal, and has nearly the same volume.", "Occupations of the d shells' natural orbitals, out of 1 for each spin, with U = 2.5 eV on Fe: Fe1, majority 1.00, 0.99 × 3, 0.98 and minority 0.28, 0.18, 0.14, 0.11, 0.07; Fe2, majority 0.99 × 4, 0.71 and minority 0.40, 0.20, 0.19, 0.18, 0.13; Fe3, majority 1.00, 0.99 × 3, 0.98 and minority 0.27, 0.19, 0.14, 0.10, 0.07; Fe4, majority 1.00, 0.99 × 3, 0.98 and minority 0.27, 0.22, 0.14, 0.11, 0.07.", "The electrons with a U may settle in several states, and this is the lowest that a search found in this cell.", "The band gap runs from the top of the valence bands at the zone-boundary point k = (0.5, 0.5, −0.5) in the majority spin to the bottom of the conduction bands at a point near k = (0.02, 0.41, 0.48) in the other. The least direct gap within one spin lies at a point near k = (0, 0.37, 0.5). Here k is in the reciprocal axes of the conventional cell."]}, "run_times": {"relaxation_and_ground_state": ["The learned potential PET-OMat, first guess at the structure, which DFT may not use (18 atoms): 15 s on 4 vCPUs (Intel Xeon).", "r²SCAN+U single point, 6 runs (18 atoms): from 14 s (36 k-points, spin-polarised, light settings) to 27 s (48 k-points, spin-polarised) on 4 vCPUs (AMD EPYC), summing to 1.9 min.", "r²SCAN+U single point, 33 runs (spin-polarised): from 9 s (18 atoms, 100 k-points, light settings) to 38 s (36 atoms, 50 k-points, light settings) on 16 vCPUs (AMD EPYC), summing to 11 min.", "r²SCAN+U search for the lowest filling of the orbitals, 2 runs (18 atoms, 16 k-points, spin-polarised, light settings): 16 to 98 s each on 4 vCPUs (AMD EPYC).", "r²SCAN+U relaxation, 2 runs (18 atoms, 100 k-points, spin-polarised, 6 steps): 20 to 25 s each on 16 vCPUs (AMD EPYC).", "r²SCAN+U single point with band energies, 3 runs (18 atoms, 192 k-points, spin-polarised): from 27 s (bands at 69 k-points) to 47 s (bands at 185 k-points) on 16 vCPUs (AMD EPYC), summing to 1.8 min.", "Together these used 4.0 vCPU-hours."]}}